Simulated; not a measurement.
{"formula": "Sr4CaAg", "space_group": "P4/mmm", "property": "Bader charges", "method": {"name": "r²SCAN, with Bader's analysis of the density", "program": "our DFT code", "known_error": "In our tests on over 100 crystals, our DFT code's and VASP's mean charges of an element differed by 0.01 e in the median, and by about 0.3 e at most, in perchlorates, where our DFT code's match a calculation with all the electrons."}, "notes": ["Sites are numbered by element in the order of the structure's list, and are given only where an element's atoms differ by 0.05 e or more.", "A Bader charge is not an oxidation state: in a salt it's usually smaller, and in an alloy it also counts how the atoms share the space.", "Our own script averages the atoms' charges, and gives any maximum of the density on a bond between two like atoms of a non-metal or metalloid to those atoms.", "Electrons between the atoms, as in an electride, count as an atom's unless the density has a maximum there."], "structure": {"cell": {"a": 4.035, "c": 16.422}, "sites": [["Sr", "2g", 0, 0, 0.3862], ["Sr", "2h", 0.5, 0.5, 0.1835], ["Ca", "1a", 0, 0, 0], ["Ag", "1d", 0.5, 0.5, 0.5]], "relaxed_in": "r²SCAN", "starting_structure": "a calculated one from the Alexandria database"}, "values": {"mean_charges_e": {"Sr": 0.68, "Ca": -0.92, "Ag": -1.79}, "charges_of_unlike_sites_e": {"Sr1": 0.96, "Sr2": 0.39}, "mean_basin_volumes_Å3": {"Sr": 38.0, "Ca": 66.0, "Ag": 49.3}}, "ground_state": {"method": "r²SCAN", "program": "our DFT code", "energy_above_hull_meV_per_atom": 45, "magnetic_order": "none"}, "run_times": {"this_property": ["Our DFT code, r²SCAN single point with Bader charges (6 atoms, 324 k-points): 21 s on 4 vCPUs (AMD EPYC)."]}}